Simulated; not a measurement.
{"formula": "C21H15NO3", "space_group": "P-1", "property": "spin–orbit splittings at the band edges", "method": {"name": "r²SCAN with spin–orbit coupling", "program": "dft", "known_error": "In our tests on 11 semiconductors with no atom heavier than tellurium, r²SCAN's split-off energies were typically 5% under the measured ones (in Carrier and Wei, arXiv:cond-mat/0403409), while its gaps are usually too narrow, and its spin splittings have had only one test against measurement (Sakano et al., arXiv:1205.3005)."}, "notes": ["The bands, and so the gap, were made self-consistent with spin–orbit coupling, with no atom moved.", "The crystal has an inversion, which with time reversal keeps every level twofold, so no band's spins are split.", "Coordinates of k are in the reciprocal axes of the conventional cell.", "The remaining notes are on the crystal's structure and ground state.", "In a crystal of molecules, the gap in r²SCAN+rVV10 was typically 35 to 45% narrower than by G₀W₀ in our tests."], "values": {"r²SCAN_gap_without_the_coupling_eV": 2.14, "r²SCAN_gap_with_the_coupling_eV": 2.14, "valence_top_at": "zone-boundary point k = (0.5, 0.5, 0)", "conduction_bottom_at": "near k = (0.5, 0.31, −0.21)", "valence_spin_splitting_meV": 0, "valence_spin_splitting_coefficient_α_eV_Å": 0, "conduction_spin_splitting_meV": 0, "conduction_spin_splitting_coefficient_α_eV_Å": 0}, "structure": {"cell": {"a": 6.225, "b": 11.279, "c": 11.314, "alpha": 75.84, "beta": 90.33, "gamma": 74.28}, "sites": [["C", "2i", 0.0005, 0.2763, 0.4748], ["C", "2i", -0.0049, 0.9305, 0.1662], ["C", "2i", 0.0388, 0.0002, 0.2451], ["C", "2i", 0.0431, 0.2652, 0.0935], ["C", "2i", 0.0453, 0.4784, 0.677], ["C", "2i", 0.1314, 0.757, 0.8255], ["C", "2i", 0.1329, 0.8801, 0.75], ["C", "2i", 0.1495, 0.4218, 0.3208], ["C", "2i", 0.1512, 0.8185, 0.1591], ["C", "2i", 0.1743, 0.2964, 0.3989], ["C", "2i", 0.1853, 0.6251, 0.5265], ["C", "2i", 0.2081, 0.5016, 0.6017], ["C", "2i", 0.2396, 0.9551, 0.3186], ["C", "2i", 0.3019, 0.8914, 0.6751], ["C", "2i", 0.3104, 0.6499, 0.825], ["C", "2i", 0.3215, 0.4394, 0.2461], ["C", "2i", 0.3529, 0.7753, 0.2305], ["C", "2i", 0.3965, 0.8438, 0.3103], ["C", "2i", 0.3801, 0.1866, 0.0117], ["C", "2i", 0.4849, 0.7849, 0.6724], ["C", "2i", 0.4929, 0.6629, 0.7512], ["H", "2i", 0.0171, 0.1815, 0.5321], ["H", "2i", 0.0602, 0.3841, 0.7353], ["H", "2i", 0.1604, 0.0347, 0.8911], ["H", "2i", 0.1161, 0.7649, 0.0976], ["H", "2i", 0.1884, 0.5392, 0.9389], ["H", "2i", 0.2755, 0.0092, 0.3796], ["H", "2i", 0.3169, 0.6423, 0.4682], ["H", "2i", 0.3038, 0.9834, 0.6177], ["H", "2i", 0.3092, 0.5319, 0.1852], ["H", "2i", 0.3043, 0.2113, 0.9187], ["H", "2i", 0.3553, 0.4253, 0.5983], ["H", "2i", 0.4461, 0.2633, 0.024], ["H", "2i", 0.4746, 0.6884, 0.2237], ["H", "2i", 0.5114, 0.0971, 0.03], ["H", "2i", 0.5526, 0.811, 0.3672], ["O", "2i", 0.0321, 0.3697, 0.0229], ["O", "2i", 0.2175, 0.1649, 0.0978], ["O", "2i", 0.3233, 0.5333, 0.8907], ["N", "2i", 0.3534, 0.197, 0.4012]], "relaxed_in": "r²SCAN+rVV10", "starting_structure": "a measured one from the Crystallography Open Database"}, "ground_state": {"method": "r²SCAN+rVV10", "program": "dft", "energy_above_hull_meV_per_atom": 198, "magnetic_order": "none"}, "notes_on_the_results": {"notes": ["Without the coupling, neither edge is a threefold level that lies clear of the other bands, so no split-off energy is given.", "The remaining notes are on the crystal's structure and ground state.", "Its volume ends 7% smaller than in the measured structure from which it began. The calculation leaves out thermal and zero-point expansion."]}, "run_times": {"this_property": ["r²SCAN single point, 2 runs (80 atoms): 17 s (72 k-points) and 24 s (16 k-points) on 16 vCPUs.", "r²SCAN single point with band energies, 3 runs (80 atoms, 16 k-points): from 9 s (bands at 15 k-points) to 65 s (bands at 46 k-points) on 16 vCPUs, summing to 2.2 min.", "r²SCAN+SOC single point with band energies (80 atoms, 16 k-points, with a search for the band edges over many further k-points): 93 s on 16 vCPUs (Intel Xeon).", "Together these used 71 vCPU-minutes."]}}